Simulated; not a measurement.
{"formula": "Ba2Rh5B4", "space_group": "Fmmm", "property": "optical response and colour of a metal", "method": {"name": "r²SCAN", "program": "dft", "known_error": "In our tests on 21 metals, its reflectance near 633 nm missed the measured one by 4 percentage points in the median, but by 19 to 28 in copper, TiN and AuAl₂, and in an earlier test by 38 in VN."}, "notes": ["The spectrum is that of independent particles, without local fields or spin–orbit coupling. The free electrons' damping isn't calculated, but taken as 0.1 eV. The transitions between bands are smeared by 0.1 eV, and their lifetimes, which would smooth peaks and dips, are left out.", "A reflectance is a flat surface's at normal incidence, and the colour is that of its mirror reflection in daylight. They and ε are means over polarisations. The film is free-standing and has that mean ε, and the sunlight is AM1.5G. The sphere is far smaller than the wavelength, and a value for a range is a mean over photon energy.", "The lowest plasmon is taken as the first energy at which ε₁ rises through zero with an ε₂ under 2, or under 5 if that zero is sharp. The strongest peak of energy loss can lie far higher. Over 8 eV ε₁ often grazes zero, so the plasmon can be many eV wide, and another zero could have counted. Its energy hasn't been tested against measurement."], "structure": {"cell": {"a": 5.618, "b": 10.44, "c": 11.288}, "sites": [["Ba", "8i", 0, 0, 0.3548], ["Rh", "4a", 0, 0, 0], ["Rh", "8e", 0.25, 0.25, 0], ["Rh", "8f", 0.25, 0.25, 0.25], ["B", "16m", 0, 0.1692, 0.1257]], "relaxed_in": "r²SCAN", "starting_structure": "a calculated one, made by putting other elements into a structure from the Materials Project or the Crystallography Open Database and relaxing it with the learned potential PET-OMat"}, "values": {"unscreened_plasma_energy_of_free_electrons_eV": 2.99, "least_unscreened_plasma_energy_over_polarisations_eV": 2.48, "polarisation_of_plasmon_and_onset": "along a", "lowest_plasmon_eV": 12.74, "interband_onset_eV": null, "reflectance_percent": {"450 nm": 40, "550 nm": 43, "633 nm": 48, "650 nm": 48}, "permittivity_at_633_nm": {"ε1": 3.7, "ε2": 16}, "interband_ε2": {"0.5 eV": 32, "0.75 eV": 26, "1 eV": 25, "1.25 eV": 28, "1.5 eV": 22, "2 eV": 16, "3 eV": 11, "5 eV": 8.0}, "colour_CIELAB": {"L*": 72, "a*": 2, "b*": 5, "C*": 5}, "sunlight_absorbed_by_an_opaque_piece_percent": 50, "daylight_through_a_10_nm_film_percent": 31, "width_of_hyperbolic_range_eV": 0.0, "absorption_of_a_small_sphere_in_water_um2_per_um3": {"400 to 700 nm": 17, "700 to 1350 nm": 5.6}, "mean_interband_ε2_from_800_to_2500_nm": 26}, "ground_state": {"method": "r²SCAN", "program": "dft", "energy_above_hull_meV_per_atom": 6, "magnetic_order": "none"}, "notes_on_the_results": {"notes": ["The free electrons' plasma energy is 2.99 eV (3.4 along a, 2.5 along b and 3.0 along c). The plasmon is given for light polarised along a, where the crystal conducts best. That polarisation's ε₁ first rises through zero at 0.70 eV, but with an ε₂ of 19 that is too damped to count as a plasmon. The lowest zero that is sharp, or has little loss, is the plasmon at 12.74 eV.", "For light polarised along a, the ε₂ of the transitions between bands is already over 1 at 0.3 eV, the lowest energy that is looked at, so no onset is given. A clear window, in which it stays under 1 just above the plasmon, is looked for only where the plasmon lies under 5 eV.", "At 633 nm, by axis, ε is 1.7 + 17i along a, −1.9 + 11i along b and 11 + 19i along c. Depending on the polarisation, it reflects 49% along a, 47% along b and 48% along c, a contrast of 2 points.", "The absorption of a small sphere of it in water has no strong, clear peak between 0.5 and 5 eV, but rises to 51 μm² per μm³ by 5 eV. The sphere's plasmon needs ε₁ near −3.5 and a small ε₂.", "From 5.20 eV to 6.72 eV, ε₁ is negative for one polarisation and positive for another, and that is the widest of several such stretches. But to count as hyperbolic it has to be larger in size than ε₂ in both, and no such range is 0.05 eV wide. Within that stretch it comes nearest at 5.68 eV, where ε is −1.3 + 6.7i along a, 2.4 + 5.4i along b and 1.3 + 8.4i along c."]}, "run_times": {"this_property": ["r²SCAN single point with independent-particle optics (11 atoms, 360 k-points, 145 bands, k·p interpolation between the k-points): 2.0 min on 4 vCPUs (AMD EPYC)."]}}